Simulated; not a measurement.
{"formula": "La(CN2)Cl", "space_group": "P2_1/m", "property": "band gap", "method": {"name": "HSE06, without phonons or spin–orbit coupling, but for the values that name the coupling", "program": "dft", "known_error": "In our tests on ten ionic halides to which it gave 4 to 6 eV, HSE06 was 1.1 to 2.6 eV narrower than the measured band gap."}, "notes": ["HSE06's band edges were sought on its k-mesh, at points where the ground state's bands lie at or near their edges, and where its own levels pointed to a narrower gap. So a place that symmetry doesn't fix is usually taken from those bands, and is only rough.", "Coordinates of k are in the reciprocal axes of the conventional cell."], "values": {"band_gap_eV": 4.66, "gap_type": "indirect", "valence_top_at": "near k = (0.5, 0.15, 0)", "conduction_bottom_at": "Γ", "least_direct_gap_eV": 5.06, "least_direct_gap_at": "Γ", "band_gap_with_spin_orbit_eV": 4.67}, "structure": {"cell": {"a": 5.338, "b": 4.035, "c": 7.589, "beta": 100.43}, "sites": [["La", "2e", 0.1781, 0.25, 0.236], ["C", "2e", 0.3466, 0.25, 0.8588], ["N", "2e", 0.1225, 0.25, 0.881], ["N", "2e", 0.5676, 0.25, 0.841], ["Cl", "2e", 0.7445, 0.25, 0.4567]], "relaxed_in": "r²SCAN", "starting_structure": "a measured one from the Crystallography Open Database"}, "ground_state": {"method": "r²SCAN", "program": "dft", "energy_above_hull_meV_per_atom": 0, "band_gap_eV": 3.68, "magnetic_order": "none"}, "notes_on_the_results": {"notes": ["The gap with spin–orbit coupling is HSE06's, plus the 0.01 eV that the coupling adds to the gap in r²SCAN on this structure."]}, "run_times": {"this_property": ["HSE06 single point with band energies (10 atoms, 36 k-points, bands at 5 k-points): 13 s on 16 vCPUs (AMD EPYC).", "r²SCAN+SOC single point with band energies (10 atoms, 60 k-points, with a search for the band edges over many further k-points): 8 s on 16 vCPUs (AMD EPYC).", "Together these used 5.6 vCPU-minutes.", "Of these, the runs added for a study of the band edges with spin–orbit coupling (methods run: r²SCAN+SOC) used 2.1 vCPU-minutes.", "A calculation may also rest on runs that weren't added for it."]}}